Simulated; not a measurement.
{"formula": "Ba2Pt2Ag", "space_group": "Immm", "property": "surface energy and work function", "of": {"face": "(0 1 1)", "terminations": ["Ag, with Pt at 1.24 Å beneath it as cut", "Pt, with Ba at 0.26 Å beneath it as cut"]}, "method": {"name": "r²SCAN on a slab", "program": "dft", "known_error": "In our r²SCAN tests, work functions were 0.2 eV too low on average and up to 0.7 (37 faces of 16 crystals), and five elements' mean surface energies within 21% of measurement; compounds' are untested."}, "notes": ["The surface stress is rough: in our test on one face of a metal, it went from 0.8 to 1.9 N/m with the mesh and the thickness.", "The slab's two sides differ, so its energy and stress are their means, and any pair of numbers is in the order of the terminations.", "The slab is bare and stoichiometric. A learned potential (PET-OMat) chose its cut and starting positions, from which r²SCAN relaxed it, with its middle held. A reconstruction may have been missed, and no other thickness was tried.", "The values leave out spin–orbit coupling."], "caution": "Some of these results are doubtful; see the notes after them.", "structure": {"cell": {"a": 4.844, "b": 5.736, "c": 9.483}, "sites": [["Ba", "4i", 0, 0, 0.3059], ["Pt", "4g", 0, 0.2531, 0], ["Ag", "2b", 0, 0.5, 0.5]], "relaxed_in": "r²SCAN", "starting_structure": "a calculated one from the Alexandria database", "slab": {"atoms": 15, "thickness_A": 14.7, "surface_cell": {"a": 4.84, "b": 6.05, "gamma": 66.4}}}, "values": {"mean_surface_energy_J_per_m2": 0.61, "work_function_eV": [3.45, 2.51], "mean_tensile_surface_stress_averaged_over_directions_N_per_m": 0.7, "outer_atoms_move_out_from_slab_middle_A": [{"Ag": -0.21}, {"Pt": -0.39}]}, "ground_state": {"method": "r²SCAN", "program": "dft", "energy_above_hull_meV_per_atom": 28, "magnetic_order": "none"}, "notes_on_the_results": {"notes": ["Those differ slightly, which adds to the error of any difference between the runs, and can by itself fail a check.", "The cut breaks 14.9 Ba–Ag (3.41 to 3.78 Å), 7.5 Ba–Ba (3.90 Å), 7.5 Ba–Pt (3.24 Å), 7.5 Pt–Ag (2.82 Å) and 3.7 Pt–Pt (2.90 Å) bonds per nm², for the two new faces together.", "Another cut of this face gives 0.55 J/m²."]}, "run_times": {"this_property": ["The learned potential PET-OMat, first guess at the structure, which DFT may not use (5 atoms): 10 s on 4 vCPUs (AMD EPYC).", "The learned potential PET-OMat, screening and relaxations of candidate slabs, 3 runs (at most 112 atoms): from 29 s (1 face) to 2.4 min (12 faces) on 16 vCPUs (AMD EPYC), summing to 3.8 min.", "r²SCAN relaxation in a fixed cell, 5 runs (cell with vacuum): from 44 s (15 atoms, 56 k-points, 4 steps) to 2.9 min (40 atoms, 24 k-points, 6 steps) on 16 vCPUs (Intel Xeon), summing to 6.9 min.", "r²SCAN single point (15 atoms, 120 k-points, cell with vacuum): 44 s on 16 vCPUs (Intel Xeon).", "r²SCAN single point, 2 runs (5 atoms): 67 s (1,600 k-points) and 2.2 min (1,680 k-points) on 4 vCPUs (Intel Xeon).", "r²SCAN single point, 7 runs: from 47 s (5 atoms, 2,016 k-points) to 3.3 min (40 atoms, 54 k-points, cell with vacuum) on 16 vCPUs (Intel Xeon), summing to 11 min.", "Together these used 6.2 vCPU-hours.", "These runs were for 5 cuts of its faces together."]}}